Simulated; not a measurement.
{"formula": "SrPt2Zn2", "space_group": "I4/mmm", "property": "Bader charges", "method": {"name": "r²SCAN, with Bader's analysis of the density", "program": "our DFT code", "known_error": "In our tests on over 100 crystals, our DFT code's and VASP's mean charges of an element differed by 0.01 e in the median, and by about 0.3 e at most, in perchlorates, where our DFT code's match a calculation with all the electrons."}, "notes": ["Sites are numbered by element in the order of the structure's list, and are given only where an element's atoms differ by 0.05 e or more.", "A Bader charge is not an oxidation state: in a salt it's usually smaller, and in an alloy it also counts how the atoms share the space.", "Our own script averages the atoms' charges, and gives any maximum of the density on a bond between two like atoms of a non-metal or metalloid to those atoms.", "Electrons between the atoms, as in an electride, count as an atom's unless the density has a maximum there.", "The values leave out spin–orbit coupling."], "structure": {"cell": {"a": 4.247, "c": 21.556}, "sites": [["Sr", "4e", 0, 0, 0.1308], ["Pt", "4d", 0, 0.5, 0.25], ["Pt", "4e", 0, 0, 0.4334], ["Zn", "4c", 0, 0.5, 0], ["Zn", "4e", 0, 0, 0.3161]], "relaxed_in": "r²SCAN", "starting_structure": "a calculated one from the Alexandria database"}, "values": {"mean_charges_e": {"Sr": 1.43, "Pt": -1.04, "Zn": 0.32}, "charges_of_unlike_sites_e": {"Pt1": -0.84, "Pt2": -1.24, "Zn1": 0.35, "Zn2": 0.29}, "mean_basin_volumes_Å3": {"Sr": 17.8, "Pt": 24.9, "Zn": 14.8}}, "ground_state": {"method": "r²SCAN", "program": "our DFT code", "energy_above_hull_meV_per_atom": 11, "magnetic_order": "none"}, "run_times": {"this_property": ["Our DFT code, r²SCAN single point with Bader charges (10 atoms, 512 k-points): 54 s on 4 vCPUs (Intel Xeon)."]}}